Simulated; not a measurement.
{"formula": "NH4FeBr3", "space_group": "P1", "property": "surface energy and band edges", "of": {"face": "(1 1 0)", "terminations": ["half a plane of Br, with Br at 0.49 Å, Fe at 0.71 Å, Br at 0.95 Å, Br at 1.45 Å, H at 2.05 Å and H at 2.19 Å beneath it as cut", "half a plane of Br, with H at 0.59 Å and NH4Br at 1.39 Å beneath it as cut"]}, "method": {"name": "r²SCAN+U+rVV10 (U = 2.5 eV on Fe) on a slab", "program": "dft"}, "notes": ["The cut leaves half of one plane on each side, and a face that ends in a whole plane can have very different values.", "The cut breaks 4.7 Fe–Br (2.56 to 2.70 Å) bonds per nm², besides 2.4 H–Br (2.42 to 2.44 Å) contacts, for the two new faces together.", "The slab's two sides differ, so its energy and stress are their means, and any pair of numbers is in the order of the terminations.", "With a U, the d or f electrons at a face may have several states, and no other was sought.", "The slab is bare and stoichiometric. A learned potential (PET-OMat) chose its cut.", "The remaining notes are on the crystal's structure and ground state.", "In our tests on five chlorides and bromides, the gap in r²SCAN with a U was up to 1.5 eV too narrow.", "r²SCAN+U+rVV10 can choose the wrong magnetic order, or give one to a crystal that really has none.", "With a U, an order of the d orbitals can distort a crystal far more than it really does."], "caution": "Some of these results are doubtful; see the notes after them.", "structure": {"cell": {"a": 6.373, "b": 7.269, "c": 7.359, "alpha": 60.9, "beta": 85.46, "gamma": 83.7}, "sites": [["N", "1a", 0, 0, 0], ["N", "1a", 0.4675, 0.6527, 0.7014], ["H", "1a", 0.0056, 0.1304, 0.8542], ["H", "1a", 0.1313, 0.9839, 0.0795], ["H", "1a", 0.3206, 0.6157, 0.7711], ["H", "1a", 0.4704, 0.6623, 0.5568], ["H", "1a", 0.4975, 0.796, 0.6871], ["H", "1a", 0.5767, 0.5361, 0.7935], ["H", "1a", 0.868, 0.0213, 0.0796], ["H", "1a", 0.9936, 0.8648, 0.9881], ["Fe", "1a", 0.2465, 0.326, 0.3556], ["Fe", "1a", 0.7477, 0.3227, 0.3572], ["Br", "1a", 0.0045, 0.5195, 0.0212], ["Br", "1a", 0.0393, 0.0006, 0.4798], ["Br", "1a", 0.4572, 0.6535, 0.226], ["Br", "1a", 0.4917, 0.1315, 0.684], ["Br", "1a", 0.5459, 0.185, 0.1629], ["Br", "1a", 0.9493, 0.4705, 0.5417]], "relaxed_in": "r²SCAN+U+rVV10 (U = 2.5 eV on Fe)", "starting_structure": "a calculated one from the Materials Project", "slab": {"atoms": 180, "thickness_A": 23.4, "surface_cell": {"a": 9.13, "b": 14.52, "gamma": 107.0}}}, "values": {"mean_surface_energy_J_per_m2": null, "ionisation_energy_eV": null, "electron_affinity_eV": null}, "ground_state": {"method": "r²SCAN+U+rVV10", "program": "dft", "energy_above_hull_meV_per_atom": 5, "magnetic_order": "antiferromagnetic"}, "notes_on_the_results": {"notes": ["Those differ slightly, which adds to the error of any difference between the runs, and can by itself fail a check.", "As cut, the slab has an electric field inside, from a polar cut or from charge that passes between its sides, and it wasn't relaxed. Another termination of this face needn't have one. Such a field tilts a slab's levels, and makes its energy depend on its thickness. So its figures are unreliable, and none is given as a value.", "The remaining notes are on the crystal's structure and ground state.", "The crystal's relaxation began in space group P6_3 with 18 atoms in the primitive cell, and didn't keep that symmetry."], "on_the_method": {"known_error": "None applies, since it gives no value."}}, "run_times": {"this_property": ["The learned potential PET-OMat, first guess at the structure, which DFT may not use (36 atoms): 14 s on 4 vCPUs (Intel Xeon).", "The learned potential PET-OMat, screening and relaxations of candidate slabs, 9 runs: from 10 s (at most 96 atoms) to 29 min (at most 200 atoms, 8 faces) on 16 vCPUs (AMD EPYC), summing to 80 min.", "r²SCAN+U+rVV10 single point, with its SCF unconverged, 3 runs (180 atoms, spin-polarised, cell with vacuum): from 45 min (6 k-points) to 2.6 h (24 k-points) on 32 vCPUs (Intel Xeon), summing to 4.6 h.", "r²SCAN+U+rVV10 single point, 2 runs (180 atoms, 6 k-points, spin-polarised, cell with vacuum): 2.4 to 2.9 h each on 32 vCPUs.", "r²SCAN+U+rVV10 single point, 14 runs (spin-polarised): from 25 s (36 atoms, 24 k-points) to 38 min (180 atoms, 6 k-points, cell with vacuum) on 16 vCPUs, summing to 2.5 h.", "r²SCAN+U+rVV10 single point (180 atoms, 24 k-points, spin-polarised, cell with vacuum): 49 min on 32 vCPUs (Intel Xeon).", "r²SCAN+U+rVV10 single point, out of memory, 2 runs (180 atoms, 24 k-points, spin-polarised, cell with vacuum): 20 to 22 s each on 32 vCPUs.", "r²SCAN+U+rVV10 single point with band energies, 2 runs (36 atoms, bands at 1 k-point, spin-polarised): 25 s (12 k-points) and 34 s (18 k-points) on 16 vCPUs (Intel Xeon).", "HSE06 single point with band energies (36 atoms, 12 k-points, bands at 1 k-point, spin-polarised): 1.9 min on 16 vCPUs (Intel Xeon).", "Together these used 403 vCPU-hours.", "These runs were for 10 cuts of its faces together."]}}